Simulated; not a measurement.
{"kind": "the pinning of a ferroelectric domain wall by a point defect", "material": "HfO₂", "phase": "the polar orthorhombic phase (Pca2₁), with its long axis a, its polar and spacer layers of oxygen stacked along b, and its polar axis c. Its non-polar parent is taken as the cubic fluorite", "condition": "on its own relaxed lattice", "wall": "180° wall on (010), with the tetragonal pattern reversed and the polar layers in register, which is locally Pbca", "domains": "B is A under the operation (a,b,−c) about a cation's site of the cubic fluorite. The tetragonal pattern is the oxygen columns' alternating shift along a.", "route": "As the wall moves, the threefold oxygens pass through the cations' plane, into the next tetrahedron along c. A layer that is half switched shears towards the monoclinic phase, and isn't counted as a form of this wall.", "defect": "W in place of Hf, with a charge of +2", "site": "at (0, 0, 0) of the non-polar parent's cell", "method": "Plane-wave PAW DFT at 0 K, with no applied field and no zero-point energy, in our DFT code, whose builds are named with the runs below. The main method is r²SCAN+rVV10, on whose forces the structures were relaxed. The periodic cell has 168 sites and two walls, and is 35 Å long. Its vectors are held at the clean cell's, midway through a step. The defect repeats every 7.3 Å along the wall, one to 53 Å², and every energy is for that area. A uniform background balances its charge, with no correction. Its images make a charged sheet, whose field can attract a wall that is more polarisable than a domain. One wall was put at 4 places, 5.0 Å apart. At each, the defect began on its own site, wherever the switching had carried that, and its diffusion wasn't searched. Deep in a domain the defect lies 11.3 Å or more from either wall. Each time DFT relaxed it, the learned potential PET-MAD then relaxed 11 shaken copies, and DFT tried the lowest other forms that it found, and those from the wall's other places, if any. PET-MAD also relaxed up to 10 starts each time with one nearby oxygen moved by about 1 Å. DFT tried up to three low forms from those, and any like forms from the other places, short of a hop, which lowered none of the structures. A wall's stated distance leaves out any slide or lean of under a fifth of a step. At its lowest place, the host's moves and any empty site count from a clean cell whose wall lies only about there, which can shift them by 0.1 Å or more. A climbing elastic band joins each place to the next. It began on the clean wall's path, and on another too where PET-MAD found a lower one from other orders of the moving rows. The values in r²SCAN, PBEsol, LDA and HSE06 are single points on the main method's structures, stretched to each one's own lattice, which tend to agree better than separate relaxations would. Our DFT code's energies are on a shifted 2×2×1 k-mesh, at a cutoff of 540 eV (510 in HSE06). Its search for lower electronic states was on for each of those points, which were closed shells, without spin.", "numerical_checks": "For 55 cases in AlN, GaN and ZnO, a cell of 1.5 or 2 times the area, with longer columns, changed 54 bindings by 0.012 eV on average (7% of their mean size, and 0.15 eV at most, though some under 0.04 eV rose by half or more), and one by 0.22 eV, or 46% (GaN's N vacancy with a charge of +3, which took another form in the wider cell). But the barrier through the defect, less the clean wall's, fell in 46 of the 47 that have one, on average by about 100% of its mean size, and in nine enough to change its sign. For three defects in PbTiO₃, at 2.25 times the area, those two changes were 27% and 87%. For six at HfO₂'s Pbca wall, at twice the area, they were 7% and 104%, and for a charged vacancy the second changed sign. At another of HfO₂'s (010) walls three bindings fell by 8 to 38%, most for a charged vacancy that had held the wall partway through a step. So barriers, and such bindings, hold only for the cell that is named. Other walls of fluorites, and the niobates, hadn't been compared so. In 16 cases VASP's bindings on the same structures differed by 4% on average. Three times as many shaken copies changed none of 15 defects in AlN, HfO₂ and PbTiO₃ by over 1 meV, but shakes can miss a lower form altogether. Only fluorites can have had such starts, and the method says if they did. ", "series": ["The 180° wall on (010), with the tetragonal pattern reversed and the polar layers in register, which is locally Pbca, moving so that the threefold oxygens pass through the cations' plane, into the next tetrahedron along c, in HfO₂, on its own relaxed lattice, with a defect at (0, 0, 0) of the non-polar parent's cell, in a supercell of 168 sites, changing the defect", "The 180° wall on (010), with the tetragonal pattern reversed and the polar layers in register, which is locally Pbca, moving so that the threefold oxygens pass through the cations' plane, into the next tetrahedron along c, in HfO₂, with W in place of Hf, with a charge of +2, at (0, 0, 0) of the non-polar parent's cell, changing the cell's width", "The 180° wall on (010), with the tetragonal pattern reversed and the polar layers in register, which is locally Pbca, moving so that the threefold oxygens pass through the cations' plane, into the next tetrahedron along c, with W in place of a cation, with a charge of +2, at (0, 0, 0) of the non-polar parent's cell, in a supercell of 168 sites, changing the crystal"], "lab_check": "No measured wall energy, barrier or binding energy was found for HfO₂ or ZrO₂, so these values are unchecked. Of the first twelve 180° walls calculated in Hf₀.₅Zr₀.₅O₂, the main method's lowest is the one that is locally Pbca, which is the one that has been imaged (PMC8814215). That is a weak test, since earlier calculations agree. A preprint's line scans find more La at two of HfO₂'s walls than in the domains (arXiv:2603.15041), and our mark, set beforehand, was that La paired with a vacancy binds by over 0.05 eV at more than half of the walls. It does so at four of the six that were calculated, one of them by only 0.07 eV, and the other two give no binding, since the vacancy hops. That too is weak, as it tests only a sign, and our rule for telling a hop was settled after those runs.", "frame": "The wall lies in the xy plane, with the domain A above it and B below, and a step moves it upwards, so that B grows. From the non-polar parent, A's cations are shifted against its anions towards +x, and B's towards −x, and at a 90° wall both towards +z as well. A row is a line of atoms along x.", "meanings": "The binding energy is how far the lowest of the wall's places lies below the defect deep in the domain that it prefers. It's about zero or negative for a defect that repels the wall. The highest climb is the largest rise from any place to a later one as the wall passes, where steps beyond those calculated are taken to have the clean barrier.", "binding_energy_eV": {"r²SCAN+rVV10": -0.009, "r²SCAN": -0.01, "PBEsol": -0.009, "LDA": -0.009, "HSE06": -0.01}, "energy_deep_in_B_less_that_deep_in_A_eV": {"r²SCAN+rVV10": 0.0, "r²SCAN": -0.001, "PBEsol": -0.001, "LDA": 0.001, "HSE06": -0.001}, "clean_wall's_barrier_eV": {"r²SCAN+rVV10": 0.826, "r²SCAN": 0.856, "PBEsol": 0.806, "LDA": 0.84, "HSE06": 0.93}, "barrier_of_the_step_through_the_defect_upwards_and_downwards_eV": {"r²SCAN+rVV10": [0.994, 0.976], "r²SCAN": [1.015, 0.973], "PBEsol": [0.988, 0.976], "LDA": [1.045, 1.058], "HSE06": [1.108, 1.045]}, "highest_climb_to_pass_the_defect_upwards_and_downwards_eV": {"r²SCAN+rVV10": [1.136, 1.136], "r²SCAN": [1.193, 1.195], "PBEsol": [1.101, 1.101], "LDA": [1.111, 1.11], "HSE06": [1.282, 1.283]}, "agreement": "Every method puts the defect's binding energy to the wall within 0.02 of zero. The methods agree on the sign of the barrier of the step through the defect, as the mean of its two directions, less the clean wall's, and span 35% of the largest value. The methods agree on the sign of the highest climb to pass the defect, in the harder direction, less the clean wall's barrier, and span 23% of the largest value.", "as_the_wall_passes": {"states": ["defect deep in A", "wall 8.8 Å below the defect", "top of band 1", "wall 3.8 Å below the defect", "top of band 2", "wall 1.2 Å above the defect", "top of band 3", "wall 6.3 Å above the defect", "defect deep in B"], "energies_eV": {"r²SCAN+rVV10": [0.0, 0.009, 1.053, 0.075, 1.069, 0.093, 1.136, 0.021, 0.0], "r²SCAN": [0.0, 0.009, 1.098, 0.079, 1.094, 0.121, 1.193, 0.023, -0.001], "PBEsol": [0.0, 0.009, 1.028, 0.071, 1.059, 0.084, 1.101, 0.019, -0.001], "LDA": [0.0, 0.009, 1.052, 0.065, 1.111, 0.053, 1.107, 0.016, 0.001], "HSE06": [0.0, 0.009, 1.176, 0.081, 1.189, 0.144, 1.282, 0.025, -0.001]}}, "in_r²SCAN+rVV10": {"clean_wall_energy_mJ_per_m2": -39, "single_domain": {"lattice_Å": {"a": 5.231, "b": 5.018, "c": 5.043}, "change_of_polarisation_as_the_wall_passes_by_Berry_phases_µC_per_cm2": 136.1}, "deep_in_A": {"W in place of Hf": {"distances_to_the_nearest_counter_ions_Å": [1.83, 1.95, 1.95, 2.01, 2.02, 2.13, 2.16, 3.28], "Bader_charge": 3.16}, "furthest_move_of_a_host_atom": "O, by 0.24 Å"}, "deep_in_B": {"W in place of Hf": {"distances_to_the_nearest_counter_ions_Å": [1.83, 1.95, 1.95, 2.0, 2.02, 2.14, 2.16, 3.28], "Bader_charge": 3.16}, "furthest_move_of_a_host_atom": "O, by 0.24 Å"}, "at_the_lowest_of_the_wall's_places": {"W in place of Hf": {"distances_to_the_nearest_counter_ions_Å": [1.83, 1.95, 1.95, 2.0, 2.02, 2.13, 2.16, 3.28], "Bader_charge": 3.16}, "furthest_move_of_a_host_atom": "O, by 0.23 Å"}}, "from_the_last_filled_level_to_the_first_empty_one_on_the_k-mesh_deep_in_A_deep_in_B_and_at_the_lowest_place_eV": {"about": "The charged sheet bends the bands across this cell, which can narrow these by 1 eV or more, and in a squat cell its images can widen them. So they're neither the crystal's gap nor a lone defect's level.", "r²SCAN+rVV10": [2.28, 2.28, 2.28], "HSE06": [3.2, 3.2, 3.19], "with_the_walls_and_no_defect": {"r²SCAN+rVV10": 5.1, "HSE06": 6.25}}, "structure_in_r²SCAN+rVV10": {"about": "The atoms within 3.9 Å of the defect at the lowest of the wall's places, in Å from it.", "atoms": ["W 0.000 0.000 0.000", "O 0.610 -0.803 -1.523", "O -1.208 -1.248 0.880", "O 1.205 0.918 1.225", "O -1.687 0.482 -0.965", "O 0.597 1.691 -0.935", "O 1.203 -1.528 0.878", "O -1.205 1.240 1.296", "O -1.825 -2.115 -1.714", "Hf 2.493 2.281 -0.063", "Hf -2.509 2.303 -0.015", "O 3.231 0.532 -1.027", "O 0.727 -0.858 3.282", "Hf -2.531 -0.302 2.368", "Hf 2.535 -0.321 2.375", "Hf 0.010 -2.609 2.366", "Hf -0.011 2.655 2.367", "O 0.762 -3.491 -1.037", "Hf -2.513 -0.353 -2.725", "Hf -0.005 2.611 -2.731", "Hf 2.579 -0.326 -2.748", "Hf -0.015 -2.687 -2.730", "Hf 2.534 -2.928 -0.015"]}, "run_times": ["r²SCAN+rVV10 relaxation of the unit cell in our DFT code, with starts or steps proposed by the learned potential PET-MAD, and its Berry phases (12 atoms): 73 s on 8 vCPUs (AMD EPYC).", "r²SCAN+rVV10 relaxations and elastic bands of a clean wall in our DFT code, with starts or steps proposed by the learned potential PET-MAD (84 atoms): 2,595 s on 8 vCPUs (AMD EPYC).", "r²SCAN+rVV10 single points in our DFT code, with a search for lower electronic states, 2 runs (84 to 168 atoms): 558 to 1,245 s each on 8 vCPUs (AMD EPYC).", "r²SCAN+rVV10 relaxations and elastic bands of the clean wall in the defect's cell, in our DFT code, with starts or steps proposed by the learned potential PET-MAD (168 atoms): 2,444 s on 16 vCPUs (AMD EPYC).", "r²SCAN+rVV10 relaxations of the defect with the wall at one place, in our DFT code, with starts or steps proposed by the learned potential PET-MAD, 6 runs (168 atoms): 269 to 644 s each on 16 vCPUs (AMD EPYC 9755, AMD EPYC 9R45, Intel Xeon).", "r²SCAN+rVV10 relaxations in our DFT code, where the defect's forms at the wall's places differed, from each other's: 4 s on 16 vCPUs (Intel Xeon 6975P-C).", "a search by the learned potential PET-MAD for forms of the defect with one anion moved far, and r²SCAN+rVV10 relaxations in our DFT code of any low ones, 6 runs: 52 to 173 s each on 16 vCPUs (AMD EPYC 9755, Intel Xeon, Intel Xeon 6975P-C).", "r²SCAN+rVV10 elastic bands of one step of the wall, in our DFT code, with starts or steps proposed by the learned potential PET-MAD, 3 runs (168 atoms): 1,814 to 2,820 s each on 16 vCPUs (AMD EPYC, AMD EPYC 9755).", "r²SCAN relaxation of the unit cell in our DFT code, with starts or steps proposed by the learned potential PET-MAD, and its Berry phases (12 atoms): 61 s on 8 vCPUs (AMD EPYC).", "r²SCAN single points in our DFT code, with a search for lower electronic states (168 atoms): 1,211 s on 8 vCPUs (AMD EPYC).", "PBEsol relaxation of the unit cell in our DFT code, with starts or steps proposed by the learned potential PET-MAD, and its Berry phases (12 atoms): 63 s on 8 vCPUs (AMD EPYC).", "PBEsol single points in our DFT code, with a search for lower electronic states (168 atoms): 417 s on 8 vCPUs (AMD EPYC).", "LDA relaxation of the unit cell in our DFT code, with starts or steps proposed by the learned potential PET-MAD, and its Berry phases (12 atoms): 55 s on 8 vCPUs (AMD EPYC).", "LDA single points in our DFT code, with a search for lower electronic states (168 atoms): 275 s on 8 vCPUs (AMD EPYC).", "HSE06 relaxation of the unit cell in our DFT code, with starts or steps proposed by the learned potential PET-MAD (12 atoms): 63 s on 8 vCPUs (AMD EPYC).", "HSE06 single points in our DFT code, with a search for lower electronic states (168 atoms): 107 s on one H200.", "r²SCAN+rVV10 single points in our DFT code, with a search for lower electronic states (168 atoms): 1,522 s on 16 vCPUs (Intel Xeon).", "r²SCAN single points in our DFT code, with a search for lower electronic states (168 atoms): 2,748 s on 16 vCPUs (Intel Xeon Platinum 8488C).", "PBEsol single points in our DFT code, with a search for lower electronic states (168 atoms): 567 s on 16 vCPUs (AMD EPYC).", "LDA single points in our DFT code, with a search for lower electronic states (168 atoms): 1,548 s on 16 vCPUs (Intel Xeon).", "HSE06 single points in our DFT code, with a search for lower electronic states (168 atoms): 15,843 s on 16 vCPUs (Intel Xeon)."]}